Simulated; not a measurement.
{"formula": "Bi2(SO4)3", "space_group": "P2_1/c", "property": "refractive index and optical absorption", "method": {"name": "r²SCAN with spin–orbit coupling, by independent particles, with the shift that would give HSE06's gap without the coupling, and without excitons, local fields or phonons", "program": "dft", "known_error": "In our tests it missed 15 measured gaps of compounds of Tl, Pb or Bi by 0.4 eV on average, mostly too low, and eight refractive indices were 4% too high."}, "notes": ["Each transition is smeared by 0.1 eV, which limits how well an onset is placed.", "The remaining notes are on the crystal's structure and ground state.", "With spin–orbit coupling a gap in r²SCAN is usually too narrow, so it needn't be nearer the real one than the gap without."], "caution": "The crystal's structure or ground state is in some doubt; see the notes after the results.", "values": {"refractive_index_at_long_wavelengths": 1.8, "electronic_permittivity": 3.24, "refractive_index_at_589_nm": 1.84, "refractive_index_at_589_nm_by_polarisation": {"at 9° from c": 1.82, "nearly perpendicular to the bc plane": 1.85, "along b": 1.85}, "birefringence_at_long_wavelengths": 0.02, "birefringence_at_589_nm": 0.024, "abbe_number": 28, "onset_of_direct_absorption_at_1_per_μm_eV": 4.64, "onset_above_band_gap_eV": 0.1, "onset_of_direct_absorption_at_10_per_μm_eV": 4.71, "direct_absorption_at_589_nm_per_μm": 0, "efficiency_of_an_ideal_solar_cell_0.5_μm_thick_by_direct_absorption_percent": 0.0}, "structure": {"cell": {"a": 8.811, "b": 9.437, "c": 14.479, "beta": 121.81}, "sites": [["Bi", "4e", 0.1481, 0.0274, 0.3824], ["Bi", "4e", 0.3449, 0.0406, 0.117], ["S", "4e", 0.0237, 0.6352, 0.6304], ["S", "4e", 0.2542, 0.1059, 0.6612], ["S", "4e", 0.4472, 0.7596, 0.9916], ["O", "4e", 0.0404, 0.7278, 0.1845], ["O", "4e", 0.127, 0.5251, 0.7158], ["O", "4e", 0.123, 0.0778, 0.6939], ["O", "4e", 0.0984, 0.6406, 0.5606], ["O", "4e", 0.1681, 0.0949, 0.9336], ["O", "4e", 0.161, 0.0997, 0.5411], ["O", "4e", 0.2633, 0.7052, 0.9425], ["O", "4e", 0.3282, 0.2517, 0.2004], ["O", "4e", 0.3971, -0.0018, 0.7087], ["O", "4e", 0.4249, 0.146, 0.4452], ["O", "4e", 0.4721, 0.6919, 0.4026], ["O", "4e", 0.4769, 0.6201, 0.5647]], "relaxed_in": "r²SCAN", "starting_structure": "a calculated one from the Alexandria database"}, "ground_state": {"method": "r²SCAN", "program": "dft", "energy_above_hull_meV_per_atom": 20, "magnetic_order": "none"}, "notes_on_the_results": {"notes": ["Every transition is moved up by 0.93 eV, which without the coupling would make the least direct gap 5.73 eV, as in HSE06. The coupling narrows r²SCAN's least direct gap by 1.09 eV, to 3.71 eV, which the shift makes 4.64 eV. It narrows r²SCAN's band gap by 1.09 eV, and the same change turns the 5.63 eV in HSE06 into 4.55 eV.", "All polarisations reach 1 per μm together, at 4.64 eV.", "Up to 12 eV, the mean ε₂, smoothed by 0.1 eV, has peaks of 2.6 at 5.3 eV, 3.7 at 7.5 eV, 2.3 at 9.3 eV and 2.7 at 11.5 eV.", "Without the coupling, by the same functional and shift, absorption would reach 1 per μm at 5.73 eV, which is 0.10 eV above its band gap of 5.63 eV; the spread between polarisations would be 0.10 eV; the index at 589 nm would be 1.79; the Abbe number would be 38.1; a film's efficiency would be 0.0%.", "The remaining notes are on the crystal's structure and ground state.", "The crystal's relaxation moved far from the starting structure.", "The crystal lies 20 meV per atom above another structure of this formula, one from the Materials Project in space group C2/c.", "The ground state's band edges weren't searched for again with spin–orbit coupling, so its gap with that may be too wide.", "Without spin–orbit coupling, a wide gap in r²SCAN of an oxide of Bi is typically within about 10% of the measured edge of absorption."]}, "run_times": {"this_property": ["r²SCAN single point (68 atoms, 12 k-points): 13 s on 16 vCPUs (AMD EPYC).", "HSE06 single point with band energies (68 atoms, 6 k-points, bands at 6 k-points): 56 s on 32 vCPUs (AMD EPYC).", "r²SCAN+SOC single point with band energies (68 atoms, 12 k-points, with a search for the band edges over many further k-points): 77 s on 16 vCPUs (AMD EPYC).", "r²SCAN+SOC single point with independent-particle optics (68 atoms, 12 k-points, 96-point k-mesh for the optics, 904 bands): 16 min on 16 vCPUs (AMD EPYC).", "r²SCAN single point with independent-particle optics, 2 runs (68 atoms, 452 bands): 97 s (24 k-points, 12-point k-mesh for the optics, k·p interpolation between the k-points) and 3.1 min (12 k-points, 96-point k-mesh for the optics) on 16 vCPUs (AMD EPYC).", "Together these used 6.4 vCPU-hours."]}}